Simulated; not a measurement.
{"formula": "EuNiSi2", "space_group": "Cmcm", "property": "electric field gradients and quadrupole couplings", "method": {"name": "r²SCAN", "program": "our DFT code", "known_error": "In our tests on 74 crystals, none a known magnet or with a U, 83 quadrupole couplings lay typically 10% from the measured ones, but small ones can be far off, and in four salts with nearly degenerate d orbitals Fe's Mössbauer splittings were mostly 1.6 to 3 times too large."}, "notes": ["The gradients are for atoms at rest. Vzz is the tensor's principal value of largest size. A coupling is the size of eQVzz/h, for the isotope's tabulated quadrupole moment Q (Stone, IAEA, INDC(NDS)-0833, 2021). A site's number counts its element's sites in the structure's order.", "Spin–orbit coupling is left out, which can move the gradients at and beside Eu. In our tests it moved some heavy elements' by next to nothing, and Bi's in Bi₂Se₃ by over half.", "The gradient at Ni is less sure than the known error says. In our repeats of gradients over 0.3 × 10²¹ V/m² that passed our other checks, our DFT code's and VASP's sizes differed by over a quarter at 17 of 48 sites of Ni and 12 of 44 of Ir, against 4% of all others.", "We haven't compared a gradient at Eu with measurement, so the known error doesn't cover it.", "The gradients are those of the magnetic state, whose order, uneven filling of the orbitals or slight distortion can give a site a gradient or an asymmetry that the structure's symmetry forbids. Where it makes a site's atoms differ, the largest is given. An NQR line leaves out the hyperfine field of that order, which would split it.", "The remaining notes are on the crystal's structure and ground state.", "r²SCAN puts Eu's filled 4f levels too high, which narrows the gap of a compound of divalent Eu or closes it, and its volume can be 5% too small. It also binds trivalent Eu too weakly, by about 0.6 eV for each Eu atom beyond its usual error, in our test against measurement.", "r²SCAN can choose the wrong magnetic order in a metal."], "caution": "Some of these results are doubtful; see the notes after them.", "values": {"sites": {"Eu": {"Vzz_1e21_V_per_m2": 6.4, "asymmetry": 0.2, "Vzz_axis": "along b", "isotope": "151Eu", "quadrupole_coupling_size_MHz": 140, "highest_NQR_line_MHz": 41.6}, "Ni": {"Vzz_1e21_V_per_m2": 1.26, "asymmetry": 0.58, "isotope": "61Ni", "quadrupole_coupling_size_MHz": 4.94, "highest_NQR_line_MHz": 2.6}, "Si1": {"Vzz_1e21_V_per_m2": 2.26, "asymmetry": 0.08}, "Si2": {"Vzz_1e21_V_per_m2": -3.35, "asymmetry": 0.47}}}, "structure": {"cell": {"a": 4.15, "b": 16.455, "c": 4.015}, "sites": [["Eu", "4c", 0, 0.1074, 0.25], ["Ni", "4c", 0, 0.319, 0.25], ["Si", "4c", 0, 0.4585, 0.25], ["Si", "4c", 0, 0.7504, 0.25]], "relaxed_in": "r²SCAN", "starting_structure": "a calculated one from the Materials Project"}, "ground_state": {"method": "r²SCAN", "program": "our DFT code", "energy_above_hull_meV_per_atom": 0, "magnetic_order": "antiferromagnetic"}, "notes_on_the_results": {"notes": ["At Ni, Si1 and Si2, a coarser mesh of k-points may change the gradient by up to a quarter, or by 0.04 × 10²¹ V/m² where it is small."]}, "run_times": {"this_property": ["Our DFT code, r²SCAN single point with electric field gradients, 2 runs (16 atoms, spin-polarised): 2.1 min (360 k-points) and 4.7 min (756 k-points) on 16 vCPUs (AMD EPYC)."]}}